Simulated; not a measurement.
{"formula": "Co3Ni4", "space_group": "I4/mmm", "property": "magnetocrystalline anisotropy and orbital moments", "method": {"name": "r²SCAN with spin–orbit coupling, in the projected form, by second variation, summed by tetrahedra", "program": "dft", "known_error": "On 20 ferromagnetic metals in our tests, given their measured structures and orders, it had the measured easy direction for 16 and the anisotropy constant within a factor of two for 10, but another order can reverse its sign. r²SCAN has no unique form for spins that can tilt. On 60 random magnets with small cells, in the DFT code but with smearing, older PAW data and coarser k-meshes, the spin–orbit part in its multicollinear form, which we trust less, differed from the projected form's by a median of 21%, and had the other sign for 6. In the projected form, second variation came within 10% of self-consistent runs for 56 of the 58 of those that had both."}, "notes": ["The anisotropy field is 2K/M, the magnetic hardness is √(K/μ₀M²), and the bound on the energy product is for a coercivity as large as that field.", "The anisotropy is for 0 K, and includes the dipolar energy. We haven't tested the orbital moments against measurements.", "An element's sites are numbered as they come in the structure.", "The remaining notes are on the crystal's structure and ground state.", "r²SCAN puts the magnetic metals Cr, Fe and Co too low in energy beside many of their compounds, so one that has been made can seem unstable, most of all where that element is among its competing phases.", "r²SCAN can give a metal moments that are too large, or that the real one lacks, and can choose the wrong order."], "structure": {"cell": {"a": 2.459, "c": 24.513}, "sites": [["Co", "2a", 0, 0, 0], ["Co", "4e", 0, 0, 0.2855], ["Ni", "4e", 0, 0, 0.1434], ["Ni", "4e", 0, 0, 0.4287]], "relaxed_in": "r²SCAN", "starting_structure": "a calculated one from the Alexandria database"}, "values": {"anisotropy_constant_MJ_per_m3": 0.34, "anisotropy_energy_meV_per_magnetic_atom": 0.023, "easy_axis": "c", "direction_is_clear_of_the_k_point_error": true, "anisotropy_field_T": 0.66, "magnetic_hardness_parameter": 0.5, "bound_on_the_energy_product_kJ_per_m3": 338, "spin_magnetisation_T": 1.3, "orbital_moments_μB": {"spins along c": {"Co1": 0.092, "Co2": 0.078, "Ni1": 0.047, "Ni2": 0.051}, "spins along a": {"Co1": 0.076, "Co2": 0.076, "Ni1": 0.047, "Ni2": 0.045}}}, "ground_state": {"method": "r²SCAN", "program": "dft", "energy_above_hull_meV_per_atom": 19, "magnetic_order": "ferromagnetic"}, "notes_on_the_results": {"notes": ["Spin–orbit coupling is added to the collinear state by second variation. In r²SCAN the spin moments within atomic spheres are Co1 1.99, Co2 1.97, Ni1 0.74, Ni2 0.75 μB. The magnetic atoms are taken to be those of Co1, Co2, Ni1 and Ni2.", "The easy axis is c. Spins at right angles to it, along a, cost 0.0225 meV per magnetic atom more, so K = 0.341 MJ/m³, to within about 0.053 from the k-points and how they are summed.", "In meV per magnetic atom, the energy along a less that along c is made of +0.0236 from spin–orbit coupling in second variation with smearing, +0.0070 from removing the smearing and −0.0080 from the dipolar fields between the atoms (without a sample's shape). Half the change in each element's spin–orbit energy is Co +0.0566, Ni −0.0342. That splits what two elements cause together equally between them, and would add up to the first part if second order were exact.", "Orbital moments are means over a site's atoms, projected on orthogonalised (Löwdin) atomic orbitals, in second variation, and positive where parallel to the atom's spin.", "The dipolar part is summed over the spin density of the run without spin–orbit coupling. It leaves out each atom's field on itself, taking an atom to be all the points that lie nearest to it.", "In its projected form, r²SCAN sees the spin density only along the direction that is being tested, so a tilt of the spins away from that direction has no exchange field.", "The finest k-mesh has 18,225 points. The directions' energies are summed on it by tetrahedra, which have no smearing but converge more slowly with the k-mesh. The density, the spin and orbital moments and the elements' shares have a Gaussian smearing of 0.1 eV. The PAW data and the cutoff, of 561 eV, are the defaults of the DFT code."]}, "run_times": {"this_property": ["r²SCAN single point (7 atoms, 675 k-points, spin-polarised): 26 s on 4 vCPUs (Intel Xeon).", "NumPy and SciPy, dipolar sum over the spin density: 4 s on 4 vCPUs (Intel Xeon).", "r²SCAN single point with force-theorem magnetic anisotropy, continued from the converged state, 2 runs (7 atoms, 675 k-points, spin-polarised): 3.9 min (5,400-point k-mesh for the non-self-consistent bands) and 9.5 min (18,225-point k-mesh for the non-self-consistent bands) on 4 vCPUs (Intel Xeon).", "Together these used 55 vCPU-minutes."]}}